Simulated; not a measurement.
{"formula": "Sr3Si4", "space_group": "P4_2/mnm", "property": "refractive index and optical absorption", "method": {"name": "r²SCAN by independent particles, moved to HSE06's gap, without excitons, local fields, phonons or spin–orbit coupling", "program": "dft", "known_error": "In our tests on 54 crystals with direct gaps over 1.2 eV, it missed the refractive index measured below the gap by 3% on average, while Abbe numbers were about a quarter too high, and absorption near the edge was often only half the measured."}, "caution": "Some of these results are doubtful; see the notes after them.", "values": {"refractive_index_at_long_wavelengths": 4.13, "electronic_permittivity": 17.1, "refractive_index_at_589_nm": 3.71, "refractive_index_at_589_nm_by_polarisation": {"across c": 3.73, "along c": 3.69}, "birefringence_at_long_wavelengths": 0.125, "birefringence_at_589_nm": 0.041, "abbe_number": null, "onset_of_direct_absorption_at_1_per_μm_eV": 0.65, "onset_above_band_gap_eV": 0.28, "onset_of_direct_absorption_at_10_per_μm_eV": 0.84, "direct_absorption_at_589_nm_per_μm": 46, "efficiency_of_an_ideal_solar_cell_0.5_μm_thick_by_direct_absorption_percent": 7.4}, "structure": {"cell": {"a": 8.186, "c": 11.334}, "sites": [["Sr", "4d", 0, 0.5, 0.25], ["Sr", "4e", 0, 0, 0.1692], ["Sr", "4f", 0.3356, 0.3356, 0], ["Si", "8i", 0.092, 0.7001, 0], ["Si", "8j", 0.1999, 0.1999, 0.3494]], "relaxed_in": "r²SCAN", "starting_structure": "a guess, made by putting other elements into another crystal's structure, and relaxing or resizing it with learned potentials"}, "ground_state": {"method": "r²SCAN", "program": "dft", "energy_above_hull_meV_per_atom": 20, "magnetic_order": "none"}, "notes_on_the_results": {"notes": ["Every transition is moved up by 0.24 eV, which makes the least direct gap 0.46 eV, as in HSE06. The band gap in HSE06 is 0.37 eV, and without phonons nothing is absorbed between the two.", "The transition across r²SCAN's least direct gap, at Γ, is weak: its Kane energy 2|p|²/m is 0.02 eV, as a mean over polarisations (0.03 across c and 0.00 along c). That is summed over the 2 transitions within about 0.03 eV of the lowest. The first transition at that point whose mean Kane energy is 1 eV or more lies 1.14 eV higher.", "Some polarisation reaches 1 per μm at 0.63 eV, and at 0.78 eV all of them do, a spread of 0.15 eV. By axis, it is first reached at 0.63 eV across c and 0.78 eV along c.", "Up to 7 eV, the mean ε₂, smoothed by 0.1 eV, has peaks of 9.6 at 0.9 eV, 16 at 2.0 eV and 14 at 3.8 eV.", "Light of 589 nm lies above the direct gap, so the index there is the real part of a complex one, which we haven't tested and which can change fast with the wavelength. The mean index doesn't rise from 656 nm to 486, where it is 4.01 and 3.11, so it has no Abbe number.", "Sunlight (AM1.5G) offers 67.3 mA/cm² above the band gap of 0.37 eV, of which a film 500 nm thick on a mirror, with no reflection at its front, absorbs 62.1 by direct transitions. With only the radiative loss of a perfect absorber with that gap, a film's efficiency would be 7.4%. That is as uncertain as the absorption near the edge.", "The shift exceeds the gap that it corrects, so the strength of the absorption near the edge is uncertain.", "The onsets share the error of HSE06's gap. In our tests on 27 semiconductors to which it gave under 1 eV, HSE06 missed the measured gap by 0.2 eV on average.", "The remaining notes are on the crystal's structure and ground state.", "Another structure of this formula, one from Alexandria in space group Immm, lies 6 meV per atom below the crystal.", "In r²SCAN, a gap as narrow as this crystal's is often half the real one, or less."]}, "run_times": {"this_property": ["HSE06 single point with band energies, 2 runs (28 atoms, 3×3×3 k-mesh, bands at 5 k-points): 23 to 41 s each on 32 vCPUs (AMD EPYC).", "r²SCAN single point with independent-particle optics (28 atoms, 75 k-points, 288 bands, k·p interpolation between the k-points): 56 s on 16 vCPUs (AMD EPYC).", "r²SCAN single point with independent-particle optics (28 atoms, 75 k-points, 1 k-point for the optics, 96 empty bands): 20 s on 16 vCPUs (AMD EPYC).", "Together these used 54 vCPU-minutes."]}}